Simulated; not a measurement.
{"material": "amorphous Bi₅₈Hf₂₄Ta₁₈ oxide", "family": "optical oxide films and glasses", "design": {"base": "Bi", "second": "Hf", "second_percent": 24, "third": "Ta", "third_percent": 18, "fourth": null, "fourth_percent": 0}, "nominal_atomic_percent": {"Bi": 20.71, "Hf": 8.57, "O": 64.29, "Ta": 6.43}, "method": "The learned potential PET-MAD-S 1.6 cooled 6 melts of about 100 atoms (starting temperature 3600 to 4500 K) at 80 to 98 K/ps, with its pressure corrected to DFT's, to 45% of their starting temperature, and then to 300 K in a few ps. r²SCAN+rVV10 then relaxed each glass's atoms and volume at 0 K. Springs kept the hot anions from pairing. So fast a quench leaves more disorder than a real glass has, and the composition may really crystallise or unmix. VASP then calculated the cells in r²SCAN+rVV10 at one k-point, without spin. A cell counts as relaxed if no force is over 0.15 eV/Å. A learned potential proposes how the ions follow a strain or a field, and directions in which it slides are pinned. That can leave one cell's modulus a fifth too high. The moduli are Voigt's averages, an upper bound. Neighbours are counted within 1.32 times the cation's usual distance to its three nearest anions, and their means are over the cations. The mean bond length averages each kind of bond's median. The formation energy is from the elements' crystals and molecules, whose runs had their own cutoff and k-meshes, with no correction. The electrons' responses are plain r²SCAN's. ε∞ and the Born charges are from our DFT code, by perturbation theory on a 3×3×3 mesh, and the ions' part of κ from its r²SCAN+rVV10 forces at one k-point. For the charges and the ions' part, our DFT code first relaxed each cell's atoms and volume again, in r²SCAN+rVV10. ε∞, the other values and any relaxed structure shown are of the cells as VASP had relaxed them. The spectrum is VASP's, of independent electrons on a 2×2×2 mesh, with the empty bands raised by HSE06's shift. Tauc's line is fitted where α is 30,000 to 200,000 per cm, and no gap is given where it ends well below the cells' lowest transitions. The index is at 633 nm, from our DFT code's ε∞, with that spectrum's dispersion.", "check_against_measurements": {"summary": "Against measurements on dense films and bulk glasses of oxides and oxynitrides, this method's mean error, and its root-mean-square error in a change, were: density 1% low and 5% (45 cases); Young's modulus 18% low and 21% (29 cases); index 1% high and 3% (34 cases); dielectric constant κ 3% low and 37% (76 cases); Tauc gap 13% low and 23% (31 cases, and 1 with no value). Over amorphous materials of all sorts, they were 1% high and 2% for 50 bond lengths, and 1% high and 13% for 53 coordination numbers. No formation energy or thermal conductivity was compared. Those cases had ε∞, the Born charges and the forces from VASP, so the index and κ with our DFT code's haven't been compared with measurements.", "properties": {"density": {"bar": "met", "least_change_taken_as_resolved": "12%"}, "Young's modulus": {"bar": "missed, with an error in a change of 21% (23% among films), against a bar of 11% and 64% for predicting no change", "least_change_taken_as_resolved": "26%"}, "refractive index": {"bar": "missed, with an error in a change of 4.1% among films, against a bar of 3.5% and 19% for predicting no change", "least_change_taken_as_resolved": "7%"}, "dielectric constant κ": {"bar": "missed, with an error in a change of 37% (45% among films), against a bar of 15% and 90% for predicting no change", "least_change_taken_as_resolved": "57%"}, "Tauc gap": {"bar": "missed, with an error in a change of 23%, against a bar of 9% and 39% for predicting no change", "least_change_taken_as_resolved": "26%"}, "mean bond length": {"bar": "missed, with an error in a change of 2.7% among films, against a bar of 2% and 22% for predicting no change", "least_change_taken_as_resolved": "4%"}, "mean coordination number": {"bar": "missed, with an error in a change of 13% (15% among films), against a bar of 10% and 69% for predicting no change", "least_change_taken_as_resolved": "17%"}}}, "density_g_per_cm3": {"mean": 8.689, "standard_error": 0.088, "cells": 6}, "youngs_modulus_gpa": {"mean": 66.631, "standard_error": 3.698, "cells": 6}, "refractive_index": {"mean": 2.287, "standard_error": 0.021, "cells": 4}, "static_dielectric_constant": {"mean": 28.82, "standard_error": 3.008, "cells": 4}, "tauc_gap_ev": {"mean": 3.715, "standard_error": 0.042, "cells": 4}, "mean_coordination": {"mean": 5.716, "standard_error": 0.051, "cells": 6}, "mean_bond_length_angstrom": {"mean": 2.2, "standard_error": 0.011, "cells": 6}, "formation_energy_ev_per_atom": {"mean": -2.327, "standard_error": 0.011, "cells": 6}, "reuss_lower_bound_on_youngs_modulus_gpa": 58.638, "neighbours": {"Bi": {"O": {"number": 5.568, "median_distance_angstrom": 2.322}}, "Hf": {"O": {"number": 6.118, "median_distance_angstrom": 2.095}}, "O": {"Bi": {"number": 1.798, "median_distance_angstrom": 2.322}, "Hf": {"number": 0.806, "median_distance_angstrom": 2.095}, "Ta": {"number": 0.571, "median_distance_angstrom": 1.964}}, "Ta": {"O": {"number": 5.667, "median_distance_angstrom": 1.964}}}, "spectrum": {"note": "Near and below the gap it includes the defect states that so fast a quench leaves.", "photon_energy_ev": [2.7, 3.2, 3.7, 4.2, 4.7, 5.2, 5.7, 6.2, 6.7], "epsilon_2": [0.0, 0.0, 0.039, 0.505, 1.782, 3.511, 5.129, 6.44, 6.891]}, "notes_on_the_results": {"remarks": ["HSE06's highest filled and lowest empty levels at Γ, which may be a defect's, lie 3.47, 3.76, 3.78, 3.83 eV apart in the cells. It puts the six levels on each side of the gap 0.77 eV further apart, on average, than r²SCAN does.", "Tauc's line is fitted to the cells' mean r²SCAN spectrum of independent electrons, raised by that much, where α is 30,000 to 200,000 cm⁻¹. α first reaches 10,000 cm⁻¹ at 3.90 eV and 100,000 cm⁻¹ at 4.50 eV.", "The cells' own indices are 2.259, 2.251, 2.342, 2.295, and those cells' mean density is 8.689 g/cm³."]}, "run_times": ["melt and quench on the learned potential PET-MAD-S 1.6, 6 runs (98 to 103 atoms): 7,736 to 8,436 s each on 4 vCPUs (AMD EPYC).", "r²SCAN response to a field in our DFT code, 8 runs (98 to 101 atoms): 43 to 49 s each on one H100.", "r²SCAN+rVV10 relaxation in our DFT code, 4 runs (98 to 101 atoms): 97 to 617 s each on 8 vCPUs (AMD EPYC, Intel Xeon).", "r²SCAN+rVV10 force constants in our DFT code, along moves proposed by the learned potential PET-MAD-S 1.6, 4 runs (98 to 101 atoms): 234 to 574 s each on 8 vCPUs (AMD EPYC, Intel Xeon)."]}